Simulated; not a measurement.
{"formula": "PtAu2Zn6", "space_group": "Fmmm", "property": "orbital make-up of the electronic states", "method": {"name": "r²SCAN, with Löwdin's projections of the states", "program": "our DFT code", "known_error": "In our tests on 61 crystals, our DFT code and VASP agreed within 0.05 eV on a centre and 1 point on a share nine times in ten, but another choice of orbitals often changes a share by 10 to 60% of itself, and typically moves a centre by 0.1 eV, or by 0.3 for an early metal's d and 0.7 for a metal's p."}, "notes": ["Our DFT code projects the states on free atoms' orbitals, made orthogonal by Löwdin's method, and our own script averages over energy, so counts and shares are approximate.", "A shell's centre is the mean energy of the middle 80% of its filled states, over all its element's atoms, and its marks are the means around their 10% and 90% points. Its count includes its share of the bonds, so a formally empty shell has one too.", "In our tests against measurement (in arXiv:1505.05245 and arXiv:2007.11150), r²SCAN put the d states of Zn and Cd 1.6 to 3.2 eV too high.", "Energies are from the Fermi level, and states are counted down to −12 eV, or −17 for Zn 3d. A shell may have gaps between its marks, so its centre is a mean and needn't be a level. Weight in a distant band can pull a mark far out, and the centre too.", "Densities of states are of both spins, and are converged to about 5%, except beside narrow peaks and in dips. Those at the Fermi level are averaged over about 0.1 eV, so beside a steep edge they take in its tail.", "These states are calculated without spin–orbit coupling, which would split Au 5d and Pt 5d."], "caution": "Some of these results are doubtful; see the notes after them.", "values": {"filled_shells": {"Pt 5d": {"electrons_per_atom": 9.4, "centre_eV": -3.38, "lower_mark_eV": -6.0, "upper_mark_eV": -1.9}, "Au 5d": {"electrons_per_atom": 9.8, "centre_eV": -5.31, "lower_mark_eV": -7.4, "upper_mark_eV": -3.8}, "Zn 3d": {"electrons_per_atom": 10.0, "centre_eV": -7.78, "lower_mark_eV": -8.3, "upper_mark_eV": -6.9}}, "states_at_the_fermi_level_per_eV_per_atom": 0.24, "mean_states_per_eV_per_atom_in_ranges_from_the_fermi_level": {"−1.5 to 0 eV": 0.29, "−0.3 to 0 eV": 0.25, "0 to 0.3 eV": 0.24, "0 to 1.5 eV": 0.22}, "shares_at_the_fermi_level_percent": {"Pt 5d": 7, "Au 5d": 4, "Zn 3d": 2, "the rest": 88}, "states_at_the_fermi_level_per_eV_per_atom_of_its_element": {"Pt 5d": 0.14, "Au 5d": 0.039, "Zn 3d": 0.007}}, "structure": {"cell": {"a": 4.606, "b": 8.355, "c": 13.842}, "sites": [["Pt", "4a", 0, 0, 0], ["Au", "8i", 0, 0, 0.3371], ["Zn", "8h", 0, 0.3281, 0], ["Zn", "16m", 0, 0.1667, 0.1662]], "relaxed_in": "r²SCAN", "starting_structure": "a calculated one from the Alexandria database"}, "ground_state": {"method": "r²SCAN", "program": "our DFT code", "energy_above_hull_meV_per_atom": 47, "magnetic_order": "none"}, "notes_on_the_results": {"notes": ["Within 1.5 eV of the Fermi level the density of states, per eV and atom and averaged over about 0.1 eV, is highest (0.35) at −1.45 eV. Within 1.5 eV of the Fermi level it is lowest (0.16) at the upper end of that range.", "The rest of the states lies in shells that aren't named, such as most elements' outer s, or in no orbital, as between the atoms. At the Fermi level it is so large that the named shells are a poor description. Most metals' empty p shells aren't projected on, so their neighbours' counts and shares take in part of that weight."]}, "run_times": {"this_property": ["Our DFT code, r²SCAN single point with density of states (9 atoms, 9×9×9 k-mesh, 17×17×17 k-mesh for the density of states): 42 s on 16 vCPUs (AMD EPYC)."]}}